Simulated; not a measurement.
{"formula": "Ag3Au4Ga", "space_group": "I4/mmm", "property": "orbital make-up of the electronic states", "method": {"name": "r²SCAN, with Löwdin's projections of the states", "program": "our DFT code", "known_error": "In our tests on 61 crystals, our DFT code and VASP agreed within 0.05 eV on a centre and 1 point on a share nine times in ten, but another choice of orbitals often changes a share by 10 to 60% of itself, and typically moves a centre by 0.1 eV, or by 0.3 for an early metal's d and 0.7 for a metal's p."}, "notes": ["Our DFT code projects the states on free atoms' orbitals, made orthogonal by Löwdin's method, and our own script averages over energy, so counts and shares are approximate.", "A shell's centre is the mean energy of the middle 80% of its filled states, over all its element's atoms, and its marks are the means around their 10% and 90% points. Its count includes its share of the bonds, so a formally empty shell has one too.", "Energies are from the Fermi level, and states are counted down to −12 eV, or −17 for Ga 4s and Ga 4p. A shell may have gaps between its marks, so its centre is a mean and needn't be a level. Weight in a distant band can pull a mark far out, and the centre too.", "Densities of states are of both spins, and are converged to about 5%, except beside narrow peaks and in dips. Those at the Fermi level are averaged over about 0.1 eV, so beside a steep edge they take in its tail.", "These states are calculated without spin–orbit coupling, which would split Au 5d."], "caution": "Some of these results are doubtful; see the notes after them.", "structure": {"cell": {"a": 4.14, "c": 16.067}, "sites": [["Ag", "2a", 0, 0, 0], ["Ag", "4e", 0, 0, 0.2483], ["Au", "8g", 0, 0.5, 0.1219], ["Ga", "2b", 0, 0, 0.5]], "relaxed_in": "r²SCAN", "starting_structure": "a calculated one from the Alexandria database"}, "values": {"filled_shells": {"Ag 4d": {"electrons_per_atom": 9.9, "centre_eV": -4.72, "lower_mark_eV": -6.3, "upper_mark_eV": -3.1}, "Au 5d": {"electrons_per_atom": 9.7, "centre_eV": -4.55, "lower_mark_eV": -6.3, "upper_mark_eV": -2.8}, "Ga 4s": {"electrons_per_atom": 1.5, "centre_eV": -6.37, "lower_mark_eV": -9.4, "upper_mark_eV": -1.0}, "Ga 4p": {"electrons_per_atom": 2.4, "centre_eV": -4.18, "lower_mark_eV": -7.3, "upper_mark_eV": -0.6}}, "states_at_the_fermi_level_per_eV_per_atom": 0.25, "mean_states_per_eV_per_atom_in_ranges_from_the_fermi_level": {"−1.5 to 0 eV": 0.28, "−0.3 to 0 eV": 0.27, "0 to 0.3 eV": 0.24, "0 to 1.5 eV": 0.27}, "shares_at_the_fermi_level_percent": {"Ga 4p": 19, "Au 5d": 17, "Ga 4s": 6, "Ag 4d": 6, "the rest": 52}, "states_at_the_fermi_level_per_eV_per_atom_of_its_element": {"Ag 4d": 0.037, "Au 5d": 0.083, "Ga 4s": 0.13, "Ga 4p": 0.38}}, "ground_state": {"method": "r²SCAN", "program": "our DFT code", "energy_above_hull_meV_per_atom": 39, "magnetic_order": "none"}, "notes_on_the_results": {"notes": ["Within 1.5 eV of the Fermi level the density of states, per eV and atom and averaged over about 0.1 eV, is highest (0.33) at −0.40 eV. Within 1.5 eV of the Fermi level it is lowest (0.23) at +0.20 eV.", "The rest of the states lies in shells that aren't named, such as most elements' outer s, or in no orbital, as between the atoms. At the Fermi level it is so large that the named shells are a poor description. Most metals' empty p shells aren't projected on, so their neighbours' counts and shares take in part of that weight."]}, "run_times": {"this_property": ["Our DFT code, r²SCAN single point with density of states (8 atoms, 9×9×9 k-mesh, 16×16×16 k-mesh for the density of states): 19 s on 16 vCPUs (AMD EPYC)."]}}